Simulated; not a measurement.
{"formula": "Cu3B7O13Cl", "space_group": "F-43c", "property": "orbital make-up of the electronic states", "method": {"name": "r²SCAN+U (U = 3 eV on Cu), with Löwdin's projections of the states", "program": "our DFT code", "known_error": "In our tests on eleven compounds of Cr to Ni, VASP's U, which acts on other orbitals than our DFT code's, gave the d states 1 to 9 points more of the valence edge, in one made the lowest empty state another band's, and moved the d states' centre up by up to 0.4 eV and the anion's p down by up to 0.6 in the five where those were compared, while another choice of orbitals often changes a share by 10 to 60% of itself."}, "notes": ["Our DFT code projects the states on free atoms' orbitals, made orthogonal by Löwdin's method, and our own script averages over energy, so counts and shares are approximate.", "A shell's centre is the mean energy of the middle 80% of its filled states, over all its element's atoms, and its marks are the means around their 10% and 90% points. Its count includes its share of the bonds, so a formally empty shell has one too.", "What a shell has below the lowest energy that is counted, as in the 2s bands of N, O and F, is left out, so its count can be short.", "Energies are from the valence-band top, and states are counted down to −12 eV. A shell may have gaps between its marks, so its centre is a mean and needn't be a level. Weight in a distant band can pull a mark far out, and the centre too.", "The U lowers the filled states of the shell that it acts on and raises the empty ones, so these figures depend on its size.", "The shares of the highest filled and the lowest empty state are means over any states that are degenerate with them. Those within 0.3 eV can differ, since a flatter band nearby can outweigh that state.", "The rest of the states lies in shells that aren't named, such as most elements' outer s, or in no orbital, as between the atoms. Most metals' empty p shells aren't projected on, so their neighbours' counts and shares take in part of that weight.", "The remaining notes are on the crystal's structure and ground state.", "In our tests on ten oxides and oxychlorides of divalent Cu, the gap in r²SCAN with a U missed measured ones by 0.4 eV on average, and was from 1.0 too narrow to 0.4 too wide.", "r²SCAN+U can choose the wrong magnetic order, or give one to a crystal that really has none."], "caution": "The crystal's structure or ground state is in some doubt; see the notes after the results.", "structure": {"cell": {"a": 11.93}, "sites": [["Cu", "24c", 0, 0.25, 0.25], ["B", "24d", 0.25, 0, 0], ["B", "32e", 0.0811, 0.0811, 0.0811], ["O", "8a", 0, 0, 0], ["O", "96h", 0.0174, 0.0994, 0.1804], ["Cl", "8b", 0.25, 0.25, 0.25]], "relaxed_in": "r²SCAN+U (U = 3 eV on Cu)", "starting_structure": "a calculated one from the Materials Cloud three-dimensional crystals database, as copied in the data set Massive Atomic Diversity"}, "values": {"filled_shells": {"Cu 3d": {"electrons_per_atom": 9.2, "centre_eV": -3.65, "lower_mark_eV": -5.6, "upper_mark_eV": -1.9}, "B 2p": {"electrons_per_atom": 1.0, "centre_eV": -6.27, "lower_mark_eV": -8.5, "upper_mark_eV": -3.1}, "O 2p": {"electrons_per_atom": 4.9, "centre_eV": -4.15, "lower_mark_eV": -8.3, "upper_mark_eV": -1.1}, "Cl 3p": {"electrons_per_atom": 5.7, "centre_eV": -0.52, "lower_mark_eV": -2.5, "upper_mark_eV": -0.1}}, "shares_within_0.3_eV_of_the_valence_band_top_percent": {"Cl 3p": 74, "O 2p": 14, "Cu 3d": 11, "the rest": 2}, "shares_within_0.3_eV_of_the_conduction_band_bottom_percent": {"Cu 3d": 73, "O 2p": 20, "B 2p": 1, "the rest": 5}, "shares_of_the_highest_filled_state_percent": {"Cl 3p": 75, "Cu 3d": 12, "O 2p": 11, "the rest": 2}, "shares_of_the_lowest_empty_state_percent": {"Cu 3d": 74, "O 2p": 20, "B 2p": 1, "the rest": 6}}, "ground_state": {"method": "r²SCAN+U", "program": "our DFT code", "energy_above_hull_meV_per_atom": 0, "magnetic_order": "antiferromagnetic"}, "notes_on_the_results": {"notes": ["The remaining notes are on the crystal's structure and ground state.", "In rougher runs, whose k-points may differ, another magnetic order lies only 1.8 meV per Cu above the one that is given, and has a gap in r²SCAN+U that is about 0.4 eV narrower.", "The electrons with a U may settle in several states, and this is the lowest that a search found in this cell."]}, "run_times": {"this_property": ["Our DFT code, r²SCAN+U single point with density of states (48 atoms, 4×4×4 k-mesh, 8×8×8 k-mesh for the density of states, spin-polarised): 4.7 min on 16 vCPUs (AMD EPYC)."]}}